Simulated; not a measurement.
{"formula": "SrCoGa4", "space_group": "Pmma", "property": "electric field gradients and quadrupole couplings", "method": {"name": "r²SCAN", "program": "dft", "known_error": "In our tests on 74 crystals, 83 quadrupole couplings of various elements lay typically 10% from the measured ones, and within 25% four times in five, though small ones can be far off."}, "notes": ["The gradients are for atoms at rest. Vzz is the tensor's principal value of largest size. A coupling is the size of eQVzz/h, for the isotope's tabulated quadrupole moment Q (Stone, IAEA, INDC(NDS)-0833, 2021). A site's number counts its element's sites in the structure's order.", "The remaining notes are on the crystal's structure and ground state.", "r²SCAN puts the magnetic metals Cr, Fe and Co too low in energy beside many of their compounds, so one that has been made can seem unstable, most of all where that element is among its competing phases."], "caution": "Some of these results are doubtful; see the notes after them.", "structure": {"cell": {"a": 7.693, "b": 3.963, "c": 7.251}, "sites": [["Sr", "2e", 0.25, 0, 0.396], ["Co", "2e", 0.25, 0, 0.8306], ["Ga", "2a", 0, 0, 0], ["Ga", "2f", 0.25, 0.5, 0.0557], ["Ga", "4j", 0.0733, 0.5, 0.7216]], "relaxed_in": "r²SCAN", "starting_structure": "a calculated one from the Alexandria database"}, "values": {"sites": {"Sr": {"Vzz_1e21_V_per_m2": -3.4, "asymmetry": 0.8, "isotope": "87Sr", "quadrupole_coupling_size_MHz": 25.1, "highest_NQR_line_MHz": 3.96}, "Co": {"Vzz_1e21_V_per_m2": -0.75, "asymmetry": 0.38, "isotope": "59Co", "quadrupole_coupling_size_MHz": 7.64, "highest_NQR_line_MHz": 1.61}, "Ga1": {"Vzz_1e21_V_per_m2": -15.8, "asymmetry": 0.19, "Vzz_axis": "towards a neighbouring Co", "isotope": "69Ga", "quadrupole_coupling_size_MHz": 65.3, "highest_NQR_line_MHz": 32.9}, "Ga2": {"Vzz_1e21_V_per_m2": 4.57, "asymmetry": 0.09, "Vzz_axis": "along a", "isotope": "69Ga", "quadrupole_coupling_size_MHz": 18.9, "highest_NQR_line_MHz": 9.47}, "Ga3": {"Vzz_1e21_V_per_m2": 6.57, "asymmetry": 0.74, "Vzz_axis": "at 82° to its shortest bond (to Co)", "isotope": "69Ga", "quadrupole_coupling_size_MHz": 27.1, "highest_NQR_line_MHz": 14.8}}}, "ground_state": {"method": "r²SCAN", "program": "dft", "energy_above_hull_meV_per_atom": 59, "magnetic_order": "none"}, "notes_on_the_results": {"notes": ["By Löwdin's projections, Ga1's p orbital along the axis of Vzz holds 0.84 electrons, and the two across it 0.62 each on average; Ga2's p orbital along the axis of Vzz holds 0.64 electrons, and the two across it 0.74 each on average; Ga3's p orbital along the axis of Vzz holds 0.63 electrons, and the two across it 0.75 each on average. These counts move charge from anions to cations, so they compare only between sites with like neighbours, and to about 0.03 electron. In our tests such counts followed large changes of a gradient, but not always those of about 10%.", "At Sr and Co, a coarser mesh of k-points may change the gradient by up to a quarter, or by 0.04 × 10²¹ V/m² where it is small.", "Where the asymmetry is near 1, Vzz's sign and axis say little."]}, "run_times": {"this_property": ["r²SCAN single point with electric field gradients (12 atoms, 882 k-points): 22 s on 16 vCPUs (AMD EPYC).", "r²SCAN single point with electric field gradients (12 atoms, 400 k-points): 35 s on 4 vCPUs (AMD EPYC).", "r²SCAN single point (12 atoms, 400 k-points): 42 s on 4 vCPUs (AMD EPYC).", "Together these used 11 vCPU-minutes."]}}